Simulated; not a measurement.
{"formula": "Na3SbSe3", "space_group": "P2_13", "property": "orbital make-up of the electronic states", "method": {"name": "r²SCAN+rVV10, with Löwdin's projections of the states", "program": "our DFT code", "known_error": "In our tests on 61 crystals, our DFT code and VASP agreed within 0.05 eV on a centre and 1 point on a share nine times in ten, but another choice of orbitals often changes a share by 10 to 60% of itself, and typically moves a centre by 0.1 eV, or by 0.3 for an early metal's d and 0.7 for a metal's p."}, "notes": ["Our DFT code projects the states on free atoms' orbitals, made orthogonal by Löwdin's method, and our own script averages over energy, so counts and shares are approximate.", "A shell's centre is the mean energy of the middle 80% of its filled states, over all its element's atoms, and its marks are the means around their 10% and 90% points. Its count includes its share of the bonds, so a formally empty shell has one too.", "Energies are from the valence-band top, and states are counted down to −17 eV. A shell may have gaps between its marks, so its centre is a mean and needn't be a level. Weight in a distant band can pull a mark far out, and the centre too.", "The shares of the highest filled and the lowest empty state are means over any states that are degenerate with them. Those within 0.3 eV can differ, since a flatter band nearby can outweigh that state.", "The rest of the states lies in shells that aren't named, such as most elements' outer s, or in no orbital, as between the atoms. Most metals' empty p shells aren't projected on, so their neighbours' counts and shares take in part of that weight.", "These states are calculated without spin–orbit coupling, which would split Sb 5p and Se 4p.", "The remaining notes are on the crystal's structure and ground state.", "The gap in r²SCAN+rVV10 is typically 20 to 30% too narrow, by our tests."], "values": {"filled_shells": {"Sb 5s": {"electrons_per_atom": 1.8, "centre_eV": -8.22, "lower_mark_eV": -12.8, "upper_mark_eV": -1.7}, "Sb 5p": {"electrons_per_atom": 2.7, "centre_eV": null, "lower_mark_eV": null, "upper_mark_eV": -0.8}, "Se 4p": {"electrons_per_atom": 4.9, "centre_eV": -1.47, "lower_mark_eV": -3.6, "upper_mark_eV": -0.3}}, "shares_within_0.3_eV_of_the_valence_band_top_percent": {"Se 4p": 80, "Sb 5p": 9, "Sb 5s": 8, "the rest": 3}, "shares_within_0.3_eV_of_the_conduction_band_bottom_percent": {"Sb 5p": 45, "Se 4p": 30, "Sb 5s": 4, "the rest": 21}, "shares_of_the_highest_filled_state_percent": {"Se 4p": 76, "Sb 5p": 13, "Sb 5s": 8, "the rest": 3}, "shares_of_the_lowest_empty_state_percent": {"Sb 5p": 47, "Se 4p": 26, "Sb 5s": 2, "the rest": 25}}, "structure": {"cell": {"a": 8.923}, "sites": [["Na", "4a", 0.0822, 0.0822, 0.0822], ["Na", "4a", 0.3137, 0.3137, 0.3137], ["Na", "4a", 0.8231, 0.8231, 0.8231], ["Sb", "4a", 0.5364, 0.5364, 0.5364], ["Se", "12b", 0.0015, 0.7396, 0.1138]], "relaxed_in": "r²SCAN+rVV10", "starting_structure": "a calculated one from the Materials Project"}, "ground_state": {"method": "r²SCAN+rVV10", "program": "our DFT code", "energy_above_hull_meV_per_atom": 0, "magnetic_order": "none"}, "notes_on_the_results": {"notes": ["Part of Sb 5p lies far down, among the s bands, which pull its lower mark down to −9.9 eV, and can pull its centre too, which comes out at −3.38 eV, so neither is given as a value."]}, "run_times": {"this_property": ["Our DFT code, r²SCAN+rVV10 single point with density of states (28 atoms, 3×3×3 k-mesh, 7×7×7 k-mesh for the density of states): 74 s on 16 vCPUs (AMD EPYC)."]}}